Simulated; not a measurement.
{"formula": "Sr2Pt(OH)8", "space_group": "P2_1/c", "property": "surface energy and band edges", "of": {"face": "(1 0 0)", "termination": "H, with O at 0.43 Å, H at 1.24 Å and O at 1.59 Å beneath it as cut"}, "method": {"name": "r²SCAN on a slab, with HSE06 for the band edges that are marked so", "program": "dft", "known_error": "In our tests on ten faces, ionisation energies were on average 0.4 eV off in HSE06 and 0.8 in r²SCAN, and up to 1.1 and 1.7 too low (MgO), and seven faces' affinities 0.3 and 0.4 eV off on average, and up to 0.9 and 1.2; the surface energy is untested."}, "notes": ["The cut isn't flat, but goes round some atoms.", "The cut breaks 6.1 Sr–O (2.69 Å) bonds per nm², besides 12.1 H···O (1.64 to 1.98 Å) hydrogen bonds, for the two new faces together.", "The slab is bare and stoichiometric. A learned potential (PET-OMat) chose its cut and starting positions, from which r²SCAN relaxed it, with its middle held. A reconstruction may have been missed.", "The values leave out spin–orbit coupling.", "The remaining notes are on the crystal's structure and ground state.", "In our tests on compounds of Rh, Ir, Pd, Pt or Au with oxygen or a halogen, the gap in r²SCAN was typically 30 to 50% narrower than HSE06's, which may itself be too wide."], "caution": "Some of these results are doubtful; see the notes after them.", "structure": {"cell": {"a": 5.973, "b": 11.013, "c": 5.987, "beta": 113.07}, "sites": [["Sr", "4e", 0.2726, 0.1277, 0.6049], ["Pt", "2a", 0, 0, 0], ["O", "4e", 0.0173, 0.1691, 0.8747], ["O", "4e", 0.118, 0.5616, 0.2478], ["O", "4e", 0.3471, 0.0263, 0.2354], ["O", "4e", 0.4423, 0.7298, 0.4725], ["H", "4e", 0.1471, 0.6924, 0.734], ["H", "4e", 0.2398, 0.6253, 0.3354], ["H", "4e", 0.3643, 0.7396, 0.0751], ["H", "4e", 0.4106, 0.0872, 0.1586]], "relaxed_in": "r²SCAN", "starting_structure": "a calculated one from the Materials Project", "slab": {"atoms": 114, "thickness_A": 16.5, "surface_cell": {"a": 5.99, "b": 11.01, "gamma": 90.0}}}, "values": {"surface_energy_J_per_m2": 0.35, "ionisation_energy_eV": 5.22, "electron_affinity_eV": 2.13, "ionisation_energy_hse06_eV": 6.21, "electron_affinity_hse06_eV": 1.63, "gap_at_face_eV": 3.09, "tensile_surface_stress_averaged_over_directions_N_per_m": 0.4, "outer_atoms_move_out_from_slab_middle_A": {"H": 0.27}}, "ground_state": {"method": "r²SCAN", "program": "dft", "energy_above_hull_meV_per_atom": 0, "magnetic_order": "none"}, "notes_on_the_results": {"notes": ["Relaxing moves H atoms by up to 1.3 Å, so the values are of a face that has rearranged, and may no longer end as it was cut."]}, "run_times": {"this_property": ["The learned potential PET-OMat, first guess at the structure, which DFT may not use (38 atoms): 9 s on 4 vCPUs (Intel Xeon).", "The learned potential PET-OMat, screening and relaxations of candidate slabs, 4 runs: from 3.1 min (at most 128 atoms, 1 face) to 17 min (at most 128 atoms, 10 faces) on 16 vCPUs (AMD EPYC), summing to 39 min.", "r²SCAN relaxation in a fixed cell, 5 runs (cell with vacuum): from 16 s (38 atoms, 9 k-points, 7 steps) to 59 s (76 atoms, 6 k-points, 10 steps) on 16 vCPUs (AMD EPYC), summing to 3.0 min.", "r²SCAN single point, 9 runs: from 9 s (38 atoms, 40 k-points) to 34 s (114 atoms, 8 k-points, cell with vacuum) on 16 vCPUs (AMD EPYC), summing to 2.9 min.", "r²SCAN single point (38 atoms, 9 k-points, cell with vacuum): 24 s on 4 vCPUs (AMD EPYC).", "r²SCAN single point with band energies, 2 runs (cell with vacuum): 65 s (76 atoms, 16 k-points, bands at 38 k-points) and 70 s (114 atoms, 8 k-points, bands at 18 k-points) on 16 vCPUs (AMD EPYC).", "r²SCAN single point with band energies, 2 runs (38 atoms, bands at 1 k-point): 12 s (18 k-points) and 14 s (20 k-points) on 4 vCPUs (AMD EPYC).", "HSE06 single point with band energies (38 atoms, 18 k-points, bands at 4 k-points): 20 s on 16 vCPUs (AMD EPYC).", "HSE06 single point, 2 runs (cell with vacuum): 31 s (38 atoms, 9 k-points) and 1.7 min (76 atoms, 6 k-points) on 16 vCPUs (AMD EPYC).", "Together these used 13 vCPU-hours.", "These runs were for 3 cuts of its faces together."]}}